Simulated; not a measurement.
{"formula": "Mg2ZrSnO6", "space_group": "R3", "property": "band gap", "method": {"name": "HSE06, without phonons or spin–orbit coupling, but for the values that name the coupling", "program": "dft", "known_error": "In our tests on crystals other than halides to which it gave 4 to 6 eV, HSE06 missed 14 measured band gaps by 0.4 eV on average, nearly always too narrow, and 28 edges of absorption by as much, either way."}, "notes": ["HSE06's band edges were sought on its k-mesh, at points where the ground state's bands lie at or near their edges, and where its own levels pointed to a narrower gap. So a place that symmetry doesn't fix is usually taken from those bands, and is only rough.", "The change that spin–orbit coupling makes to the gap is from HSE06 made self-consistent with it.", "Coordinates of k are in the reciprocal axes of the conventional cell."], "structure": {"cell": {"a": 5.262, "c": 14.176}, "sites": [["Mg", "3a", 0, 0, 0], ["Mg", "3a", 0, 0, 0.4961], ["Zr", "3a", 0, 0, 0.2098], ["Sn", "3a", 0, 0, 0.7063], ["O", "9b", 0.0338, 0.3601, 0.7713], ["O", "9b", 0.0349, 0.6695, 0.2725]], "relaxed_in": "r²SCAN", "starting_structure": "a calculated one from the Alexandria database"}, "values": {"band_gap_eV": 5.83, "gap_type": "indirect", "valence_top_at": "near k = (0.36, 0.18, 0.27)", "conduction_bottom_at": "Γ", "least_direct_gap_eV": 5.91, "least_direct_gap_at": "Γ", "band_gap_with_spin_orbit_eV": 5.83, "least_direct_gap_with_spin_orbit_eV": 5.89}, "ground_state": {"method": "r²SCAN", "program": "dft", "energy_above_hull_meV_per_atom": 35, "band_gap_eV": 4.8, "band_gap_with_spin_orbit_eV": 4.8, "magnetic_order": "none"}, "run_times": {"this_property": ["HSE06 single point with band energies, 2 runs (10 atoms): 9 s (50 k-points, bands at 1 k-point) and 16 s (4×4×4 k-mesh, bands at 2 k-points) on 16 vCPUs (AMD EPYC).", "HSE06+SOC single point with band energies (10 atoms, 50 k-points, bands at 1 k-point): 48 s on 16 vCPUs (AMD EPYC).", "Together these used 19 vCPU-minutes."]}}